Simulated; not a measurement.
{"formula": "LuVO4", "space_group": "I4_1/a", "property": "orbital make-up of the electronic states", "method": {"name": "r²SCAN, with Löwdin's projections of the states", "program": "our DFT code", "known_error": "In our tests on 61 crystals, our DFT code and VASP agreed within 0.05 eV on a centre and 1 point on a share nine times in ten, but another choice of orbitals often changes a share by 10 to 60% of itself, and typically moves a centre by 0.1 eV, or by 0.3 for an early metal's d and 0.7 for a metal's p."}, "notes": ["Our DFT code projects the states on free atoms' orbitals, made orthogonal by Löwdin's method, and our own script averages over energy, so counts and shares are approximate.", "A shell's centre is the mean energy of the middle 80% of its filled states, over all its element's atoms, and its marks are the means around their 10% and 90% points. Its count includes its share of the bonds, so a formally empty shell has one too.", "What a shell has below the lowest energy that is counted, as in the 2s bands of N, O and F, is left out, so its count can be short.", "Energies are from the valence-band top, and states are counted down to −12 eV. A shell may have gaps between its marks, so its centre is a mean and needn't be a level. Weight in a distant band can pull a mark far out, and the centre too.", "The shares of the highest filled and the lowest empty state are means over any states that are degenerate with them. Those within 0.3 eV can differ, since a flatter band nearby can outweigh that state.", "The rest of the states lies in shells that aren't named, such as most elements' outer s, or in no orbital, as between the atoms. Most metals' empty p shells aren't projected on, so their neighbours' counts and shares take in part of that weight.", "The d shell of Lu is wide enough to take in part of the neighbours' states, so its weight in the filled states can be too high.", "r²SCAN puts Lu's filled 4f levels too high, so their centre is too shallow.", "These states are calculated without spin–orbit coupling, which would split Lu 4f.", "The remaining notes are on the crystal's structure and ground state.", "A real form can lie above another if it is made at high pressure or temperature. DFT can also misrank two forms, as r²SCAN puts rutile above anatase, and hcp Co above bcc.", "In our tests on thirteen oxides of pentavalent V, the gap in r²SCAN was from 13% narrower than the measured one to 30% wider, and more often wider."], "structure": {"origin_choice": 2, "cell": {"a": 4.97, "c": 10.992}, "sites": [["Lu", "4a", 0, 0.25, 0.125], ["V", "4b", 0, 0.25, 0.625], ["O", "16f", 0.1502, 0.006, 0.2938]], "relaxed_in": "r²SCAN", "starting_structure": "a calculated one from the Materials Project"}, "values": {"filled_shells": {"Lu 5d": {"electrons_per_atom": 1.1, "centre_eV": -3.18, "lower_mark_eV": -4.5, "upper_mark_eV": -1.0}, "Lu 4f": {"electrons_per_atom": 14.0, "centre_eV": -1.86, "lower_mark_eV": -2.4, "upper_mark_eV": -1.5}, "V 3d": {"electrons_per_atom": 2.9, "centre_eV": -3.41, "lower_mark_eV": -4.5, "upper_mark_eV": -1.6}, "O 2p": {"electrons_per_atom": 4.8, "centre_eV": -2.38, "lower_mark_eV": -4.2, "upper_mark_eV": -0.4}}, "shares_within_0.3_eV_of_the_valence_band_top_percent": {"O 2p": 94, "Lu 4f": 2, "V 3d": 2, "Lu 5d": 1, "the rest": 1}, "shares_within_0.3_eV_of_the_conduction_band_bottom_percent": {"V 3d": 73, "O 2p": 17, "Lu 5d": 6, "the rest": 3}, "shares_of_the_highest_filled_state_percent": {"O 2p": 97, "Lu 4f": 2, "V 3d": 1, "the rest": 1}, "shares_of_the_lowest_empty_state_percent": {"V 3d": 78, "O 2p": 12, "Lu 5d": 4, "the rest": 6}}, "ground_state": {"method": "r²SCAN", "program": "our DFT code", "energy_above_hull_meV_per_atom": 21, "magnetic_order": "none"}, "notes_on_the_results": {"notes": ["The remaining notes are on the crystal's structure and ground state.", "The crystal lies 21 meV per atom above another structure of this formula, a measured one (COD 9013518) in space group I4_1/amd."]}, "run_times": {"this_property": ["Our DFT code, r²SCAN single point with density of states (12 atoms, 6×6×6 k-mesh, 12×12×12 k-mesh for the density of states): 17 s on 16 vCPUs (Intel Xeon)."]}}